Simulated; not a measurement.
{"material": "amorphous Ga₀.₆La₀.₄O₁.₅ on 4H-SiC", "family": "amorphous insulators on GaN and silicon carbide", "design": {"channel": "4H-SiC", "host": "Ga", "guest": "La", "share": 0.4, "nitrogen": 0}, "what": "one periodic stack of amorphous Ga₀.₆La₀.₄O₁.₅ and 4H-SiC(0001), with two interfaces", "formula": "Ga24La16C120H24O72Si120", "method": "Quenched from the melt with the learned potential PET-MAD, and partly relaxed in r²SCAN with the channel's inner planes held. The barriers use this stack's line-up, HSE06 edges for the channel, and dielectric-dependent PBE0 edges for the vibrating glass. The channel is two mirrored halves, whose backs are capped with hydrogen and face each other across a gap.", "check_against_measurements": {"summary": "Barriers for holes were compared with 18 photoemission values from three groups, mostly of simple oxides on GaN. A change of insulator within one group's values was 0.63 eV off, against 1.03 eV for predicting no change, but among the metal oxides alone it was hardly better than predicting no change. Barriers for electrons failed the same check (1.6 eV off, no better than no change), and oxynitrides, the interface's own dipole and the other properties are unchecked.", "properties": {"barrier for holes": {"bar": "missed, with an error in a change of 0.63 eV, where 0.5 was allowed and predicting no change gives 1.03", "least_change_taken_as_resolved": "0.65 eV"}}, "failed": {"barrier for electrons": "an error in a change of 1.63 eV, against a bar of 0.50 and 1.60 for predicting no change"}}, "known_limit": "Against 12 measured cases on GaN and SiC, ten of this method's conduction edges were within about 0.8 eV, as often high as low. MgO's was about 3 eV too low, and that of an oxide of Al and Ti 1.5 eV too high. So a change in the barrier for electrons between insulators was no better than predicting none.", "caveats": ["By our own rule, a cell is partly crystallised if its cations' strongest Bragg peak is over half a perfect crystal's. Glassy ones have 0.15 to 0.4 of it, and some lie between.", "The hybrid's gaps of these glasses can miss those of real films by about 2 eV either way. Silica's is 9.9 eV against a measured 8.9 (Afanas'ev and Stesmans, 2000), and MgO's barriers on GaN are 2.3 eV for holes and 0.1 for electrons, against a measured 1.2 and 2.8 (Supardan and colleagues, 2019)."], "quench_ps": 13.8, "partly_crystallised": false, "strongest_bragg_peak_of_the_cations": 0.32, "barriers_ev": {"electrons": 0.067, "holes": 1.992}, "r2scan_gap_at_one_k_point_ev": 0.037, "largest_force_left_ev_angstrom": 0.067, "structure_from_learned_potential": {"lattice_angstrom": [[9.228, 5.328, 0.0], [-9.228, 5.328, 0.0], [0.0, 0.0, 45.808]], "sites_fractional": [["Si", 0.9971, 0.4974, 0.5977], ["Si", 0.1674, 0.8347, 0.6001], ["Si", 0.995, 0.9981, 0.5977], ["Si", 0.1651, 0.3325, 0.5986], ["Si", 0.3304, 0.6678, 0.5977], ["Si", 0.3324, 0.1681, 0.5986], ["Si", 0.4958, 0.4973, 0.599], ["Si", 0.6653, 0.8311, 0.5996], ["Si", 0.4994, 0.0008, 0.5994], ["Si", 0.6663, 0.3344, 0.5982], ["Si", 0.8303, 0.6652, 0.5996], ["Si", 0.8292, 0.1652, 0.5988], ["C", 0.1629, 0.6671, 0.5845], ["C", 0.3322, 0.9997, 0.5852], ["C", 0.1646, 0.1663, 0.5845], ["C", 0.3303, 0.4993, 0.5844], ["C", 0.5003, 0.8343, 0.5849], ["C", 0.4985, 0.333, 0.5841], ["C", 0.6647, 0.665, 0.585], ["C", 0.8289, 0.9991, 0.5844], ["C", 0.6649, 0.1659, 0.5846], ["C", 0.8331, 0.5014, 0.5844], ["C", 0.9992, 0.8316, 0.5853], ["C", 0.9975, 0.3308, 0.5845], ["Si", 0.1657, 0.6671, 0.5435], ["Si", 0.333, 0.9997, 0.5439], ["Si", 0.1665, 0.1669, 0.5435], ["Si", 0.3328, 0.4996, 0.5435], ["Si", 0.5005, 0.8338, 0.5438], ["Si", 0.4996, 0.3333, 0.5435], ["Si", 0.6663, 0.6663, 0.5439], ["Si", 0.8321, 0.9998, 0.5436], ["Si", 0.6661, 0.1662, 0.5436], ["Si", 0.8333, 0.5007, 0.5435], ["Si", 0.0001, 0.8326, 0.5439], ["Si", 0.9995, 0.3326, 0.5435], ["C", 0.1667, 0.5, 0.5297], ["C", 0.3333, 0.8333, 0.5297], ["C", 0.1667, 1.0, 0.5297], ["C", 0.3333, 0.3333, 0.5297], ["C", 0.5, 0.6667, 0.5297], ["C", 0.5, 0.1667, 0.5297], ["C", 0.6667, 0.5, 0.5297], ["C", 0.8333, 0.8333, 0.5297], ["C", 0.6667, 1.0, 0.5297], ["C", 0.8333, 0.3333, 0.5297], ["C", 0.0, 0.6667, 0.5297], ["C", 0.0, 0.1667, 0.5297], ["Si", 0.1667, 0.5, 0.4883], ["Si", 0.3333, 0.8333, 0.4883], ["Si", 0.1667, 1.0, 0.4883], ["Si", 0.3333, 0.3333, 0.4883], ["Si", 0.5, 0.6667, 0.4883], ["Si", 0.5, 0.1667, 0.4883], ["Si", 0.6667, 0.5, 0.4883], ["Si", 0.8333, 0.8333, 0.4883], ["Si", 0.6667, 1.0, 0.4883], ["Si", 0.8333, 0.3333, 0.4883], ["Si", 0.0, 0.6667, 0.4883], ["Si", 0.0, 0.1667, 0.4883], ["C", 0.1667, 0.6667, 0.4745], ["C", 0.3333, 0.0, 0.4745], ["C", 0.1667, 0.1667, 0.4745], ["C", 0.3333, 0.5, 0.4745], ["C", 0.5, 0.8333, 0.4745], ["C", 0.5, 0.3333, 0.4745], ["C", 0.6667, 0.6667, 0.4745], ["C", 0.8333, 0.0, 0.4745], ["C", 0.6667, 0.1667, 0.4745], ["C", 0.8333, 0.5, 0.4745], ["C", 0.0, 0.8333, 0.4745], ["C", 0.0, 0.3333, 0.4745], ["Si", 0.1667, 0.6667, 0.4333], ["Si", 0.3333, 0.0, 0.4333], ["Si", 0.1667, 0.1667, 0.4333], ["Si", 0.3333, 0.5, 0.4333], ["Si", 0.5, 0.8333, 0.4333], ["Si", 0.5, 0.3333, 0.4333], ["Si", 0.6667, 0.6667, 0.4333], ["Si", 0.8333, 0.0, 0.4333], ["Si", 0.6667, 0.1667, 0.4333], ["Si", 0.8333, 0.5, 0.4333], ["Si", 0.0, 0.8333, 0.4333], ["Si", 0.0, 0.3333, 0.4333], ["C", 1.0, 0.5, 0.4197], ["C", 0.1667, 0.8333, 0.4197], ["C", 0.0, 0.0, 0.4197], ["C", 0.1667, 0.3333, 0.4197], ["C", 0.3333, 0.6667, 0.4197], ["C", 0.3333, 0.1667, 0.4197], ["C", 0.5, 0.5, 0.4197], ["C", 0.6667, 0.8333, 0.4197], ["C", 0.5, 1.0, 0.4197], ["C", 0.6667, 0.3333, 0.4197], ["C", 0.8333, 0.6667, 0.4197], ["C", 0.8333, 0.1667, 0.4197], ["Si", 1.0, 0.5, 0.3784], ["Si", 0.1667, 0.8333, 0.3784], ["Si", 0.0, 0.0, 0.3784], ["Si", 0.1667, 0.3333, 0.3784], ["Si", 0.3333, 0.6667, 0.3784], ["Si", 0.3333, 0.1667, 0.3784], ["Si", 0.5, 0.5, 0.3784], ["Si", 0.6667, 0.8333, 0.3784], ["Si", 0.5, 1.0, 0.3784], ["Si", 0.6667, 0.3333, 0.3784], ["Si", 0.8333, 0.6667, 0.3784], ["Si", 0.8333, 0.1667, 0.3784], ["C", 0.1667, 0.6667, 0.3646], ["C", 0.3333, 0.0, 0.3646], ["C", 0.1667, 0.1667, 0.3646], ["C", 0.3333, 0.5, 0.3646], ["C", 0.5, 0.8333, 0.3646], ["C", 0.5, 0.3333, 0.3646], ["C", 0.6667, 0.6667, 0.3646], ["C", 0.8333, 0.0, 0.3646], ["C", 0.6667, 0.1667, 0.3646], ["C", 0.8333, 0.5, 0.3646], ["C", 0.0, 0.8333, 0.3646], ["C", 0.0, 0.3333, 0.3646], ["H", 0.1667, 0.6667, 0.3413], ["H", 0.3333, 0.0, 0.3413], ["H", 0.1667, 0.1667, 0.3413], ["H", 0.3333, 0.5, 0.3413], ["H", 0.5, 0.8333, 0.3413], ["H", 0.5, 0.3333, 0.3413], ["H", 0.6667, 0.6667, 0.3413], ["H", 0.8333, 0.0, 0.3413], ["H", 0.6667, 0.1667, 0.3413], ["H", 0.8333, 0.5, 0.3413], ["H", 0.0, 0.8333, 0.3413], ["H", 0.0, 0.3333, 0.3413], ["Si", 0.9969, 0.5005, 0.9985], ["Si", 0.1655, 0.8338, 0.9994], ["Si", 0.9993, 0.0003, 0.0004], ["Si", 0.1644, 0.3355, 0.9992], ["Si", 0.3383, 0.6715, 0.9992], ["Si", 0.3327, 0.1699, 0.0012], ["Si", 0.5027, 0.5027, 0.9995], ["Si", 0.6685, 0.8385, 0.9997], ["Si", 0.5012, 0.0034, 0.0002], ["Si", 0.6643, 0.3341, 0.9999], ["Si", 0.8366, 0.6686, 0.0003], ["Si", 0.8318, 0.1709, 0.0004], ["C", 0.1677, 0.6676, 0.0126], ["C", 0.3325, 0.0014, 0.0133], ["C", 0.1647, 0.1687, 0.0137], ["C", 0.3339, 0.5019, 0.0128], ["C", 0.5015, 0.8365, 0.014], ["C", 0.4992, 0.3357, 0.0144], ["C", 0.6685, 0.6697, 0.0128], ["C", 0.8346, 0.0034, 0.0138], ["C", 0.6654, 0.1686, 0.0143], ["C", 0.8324, 0.5007, 0.0138], ["C", 0.0012, 0.8353, 0.0142], ["C", 0.0004, 0.3365, 0.0134], ["Si", 0.1668, 0.6666, 0.0543], ["Si", 0.3332, 1.0, 0.0548], ["Si", 0.1661, 0.1672, 0.055], ["Si", 0.3333, 0.5003, 0.0544], ["Si", 0.5002, 0.8338, 0.0549], ["Si", 0.5, 0.3339, 0.0551], ["Si", 0.6668, 0.667, 0.0545], ["Si", 0.8335, 0.0005, 0.0549], ["Si", 0.6664, 0.1669, 0.055], ["Si", 0.8333, 0.5, 0.0548], ["Si", 0.0003, 0.8335, 0.0551], ["Si", 0.0003, 0.3342, 0.0546], ["C", 0.1667, 0.5, 0.0686], ["C", 0.3333, 0.8333, 0.0686], ["C", 0.1667, 1.0, 0.0686], ["C", 0.3333, 0.3333, 0.0686], ["C", 0.5, 0.6667, 0.0686], ["C", 0.5, 0.1667, 0.0686], ["C", 0.6667, 0.5, 0.0686], ["C", 0.8333, 0.8333, 0.0686], ["C", 0.6667, 1.0, 0.0686], ["C", 0.8333, 0.3333, 0.0686], ["C", 0.0, 0.6667, 0.0686], ["C", 0.0, 0.1667, 0.0686], ["Si", 0.1667, 0.5, 0.1099], ["Si", 0.3333, 0.8333, 0.1099], ["Si", 0.1667, 1.0, 0.1099], ["Si", 0.3333, 0.3333, 0.1099], ["Si", 0.5, 0.6667, 0.1099], ["Si", 0.5, 0.1667, 0.1099], ["Si", 0.6667, 0.5, 0.1099], ["Si", 0.8333, 0.8333, 0.1099], ["Si", 0.6667, 1.0, 0.1099], ["Si", 0.8333, 0.3333, 0.1099], ["Si", 0.0, 0.6667, 0.1099], ["Si", 0.0, 0.1667, 0.1099], ["C", 0.1667, 0.6667, 0.1237], ["C", 0.3333, 0.0, 0.1237], ["C", 0.1667, 0.1667, 0.1237], ["C", 0.3333, 0.5, 0.1237], ["C", 0.5, 0.8333, 0.1237], ["C", 0.5, 0.3333, 0.1237], ["C", 0.6667, 0.6667, 0.1237], ["C", 0.8333, 0.0, 0.1237], ["C", 0.6667, 0.1667, 0.1237], ["C", 0.8333, 0.5, 0.1237], ["C", 0.0, 0.8333, 0.1237], ["C", 0.0, 0.3333, 0.1237], ["Si", 0.1667, 0.6667, 0.1649], ["Si", 0.3333, 0.0, 0.1649], ["Si", 0.1667, 0.1667, 0.1649], ["Si", 0.3333, 0.5, 0.1649], ["Si", 0.5, 0.8333, 0.1649], ["Si", 0.5, 0.3333, 0.1649], ["Si", 0.6667, 0.6667, 0.1649], ["Si", 0.8333, 0.0, 0.1649], ["Si", 0.6667, 0.1667, 0.1649], ["Si", 0.8333, 0.5, 0.1649], ["Si", 0.0, 0.8333, 0.1649], ["Si", 0.0, 0.3333, 0.1649], ["C", 1.0, 0.5, 0.1785], ["C", 0.1667, 0.8333, 0.1785], ["C", 0.0, 0.0, 0.1785], ["C", 0.1667, 0.3333, 0.1785], ["C", 0.3333, 0.6667, 0.1785], ["C", 0.3333, 0.1667, 0.1785], ["C", 0.5, 0.5, 0.1785], ["C", 0.6667, 0.8333, 0.1785], ["C", 0.5, 1.0, 0.1785], ["C", 0.6667, 0.3333, 0.1785], ["C", 0.8333, 0.6667, 0.1785], ["C", 0.8333, 0.1667, 0.1785], ["Si", 1.0, 0.5, 0.2199], ["Si", 0.1667, 0.8333, 0.2199], ["Si", 0.0, 0.0, 0.2199], ["Si", 0.1667, 0.3333, 0.2199], ["Si", 0.3333, 0.6667, 0.2199], ["Si", 0.3333, 0.1667, 0.2199], ["Si", 0.5, 0.5, 0.2199], ["Si", 0.6667, 0.8333, 0.2199], ["Si", 0.5, 1.0, 0.2199], ["Si", 0.6667, 0.3333, 0.2199], ["Si", 0.8333, 0.6667, 0.2199], ["Si", 0.8333, 0.1667, 0.2199], ["C", 0.1667, 0.6667, 0.2336], ["C", 0.3333, 0.0, 0.2336], ["C", 0.1667, 0.1667, 0.2336], ["C", 0.3333, 0.5, 0.2336], ["C", 0.5, 0.8333, 0.2336], ["C", 0.5, 0.3333, 0.2336], ["C", 0.6667, 0.6667, 0.2336], ["C", 0.8333, 0.0, 0.2336], ["C", 0.6667, 0.1667, 0.2336], ["C", 0.8333, 0.5, 0.2336], ["C", 0.0, 0.8333, 0.2336], ["C", 0.0, 0.3333, 0.2336], ["H", 0.1667, 0.6667, 0.257], ["H", 0.3333, 0.0, 0.257], ["H", 0.1667, 0.1667, 0.257], ["H", 0.3333, 0.5, 0.257], ["H", 0.5, 0.8333, 0.257], ["H", 0.5, 0.3333, 0.257], ["H", 0.6667, 0.6667, 0.257], ["H", 0.8333, 0.0, 0.257], ["H", 0.6667, 0.1667, 0.257], ["H", 0.8333, 0.5, 0.257], ["H", 0.0, 0.8333, 0.257], ["H", 0.0, 0.3333, 0.257], ["O", 0.834, 0.1767, 0.6349], ["O", 0.8638, 0.948, 0.8705], ["O", 0.8974, 0.8027, 0.8152], ["O", 0.5319, 0.3037, 0.7256], ["O", 0.3516, 0.3113, 0.9102], ["O", 0.6795, 0.069, 0.8496], ["La", 0.3639, 0.5725, 0.6697], ["Ga", 0.837, 0.3424, 0.7603], ["O", 0.3616, 0.8002, 0.6879], ["O", 0.829, 0.7529, 0.9125], ["O", 0.4831, 0.9647, 0.7469], ["O", 0.8513, 0.6753, 0.9646], ["Ga", 0.9681, 0.8445, 0.7225], ["O", 0.659, 0.188, 0.6867], ["O", 0.1677, 0.3326, 0.9629], ["O", 0.7032, 0.5081, 0.8192], ["O", 0.4922, 0.5002, 0.7761], ["Ga", 0.0132, 0.5159, 0.865], ["O", 0.9022, 0.555, 0.7738], ["La", 0.8938, 0.0906, 0.9304], ["La", 0.1577, 0.643, 0.9289], ["O", 0.7015, 0.2453, 0.7933], ["O", 0.4843, 0.4899, 0.634], ["Ga", 0.9918, 0.8383, 0.9425], ["La", 0.6165, 0.5737, 0.7325], ["Ga", 0.7352, 0.0996, 0.806], ["O", 0.3557, 0.6872, 0.9632], ["La", 0.9343, 0.9825, 0.7802], ["O", 0.6698, 0.8283, 0.6352], ["O", 0.991, 0.5019, 0.9632], ["Ga", 0.338, 0.1122, 0.8375], ["O", 0.9952, 0.9911, 0.9642], ["O", 0.2335, 0.7497, 0.7779], ["O", 0.6618, 0.9139, 0.7918], ["O", 0.1326, 0.458, 0.8212], ["O", 0.3295, 0.1716, 0.6339], ["O", 0.4004, 0.1991, 0.798], ["O", 0.5599, 0.6874, 0.8685], ["O", 0.8251, 0.7827, 0.75], ["La", 0.9953, 0.634, 0.6728], ["La", 0.3495, 0.0767, 0.7351], ["Ga", 0.2046, 0.6504, 0.8128], ["O", 0.9246, 0.8331, 0.6837], ["O", 0.6547, 0.3332, 0.965], ["La", 0.2483, 0.3683, 0.8701], ["O", 0.6494, 0.9179, 0.9105], ["Ga", 0.8926, 0.6296, 0.8089], ["O", 0.6724, 0.3418, 0.6328], ["O", 0.0491, 0.6564, 0.8335], ["O", 0.6274, 0.2352, 0.9052], ["O", 0.5009, 0.496, 0.9635], ["Ga", 0.6804, 0.2346, 0.8682], ["Ga", 0.598, 0.3171, 0.8114], ["O", 0.8284, 0.6654, 0.6354], ["La", 0.4432, 0.8368, 0.8675], ["Ga", 0.347, 0.3456, 0.7945], ["O", 0.9554, 0.5826, 0.8973], ["Ga", 0.718, 0.3226, 0.7162], ["O", 0.8879, 0.1927, 0.7695], ["O", 0.6018, 0.621, 0.6843], ["O", 0.1672, 0.256, 0.7782], ["O", 0.4983, 0.0011, 0.9643], ["O", 0.5311, 0.2361, 0.8478], ["Ga", 0.3511, 0.9231, 0.6606], ["O", 0.1767, 0.8393, 0.6366], ["Ga", 0.7465, 0.0893, 0.6725], ["O", 0.9823, 0.9916, 0.6323], ["La", 0.528, 0.3332, 0.6675], ["O", 0.1549, 0.8326, 0.9635], ["La", 0.1338, 0.0955, 0.6683], ["O", 0.3297, 0.1791, 0.9655], ["O", 0.669, 0.8532, 0.9643], ["O", 0.9967, 0.2413, 0.8879], ["La", 0.0405, 0.8684, 0.866], ["O", 0.1284, 0.9252, 0.9126], ["Ga", 0.0799, 0.639, 0.7535], ["O", 0.3931, 0.4274, 0.8308], ["O", 0.1825, 0.1235, 0.8499], ["O", 0.0901, 0.0365, 0.7338], ["O", 0.8543, 0.3552, 0.8519], ["O", 0.096, 0.4718, 0.6862], ["La", 0.0991, 0.3028, 0.7231], ["O", 0.0644, 0.4566, 0.7572], ["Ga", 0.0478, 0.3202, 0.7938], ["La", 0.3861, 0.0797, 0.9253], ["O", 0.1588, 0.3313, 0.6348], ["O", 0.4067, 0.7428, 0.8148], ["O", 0.3229, 0.0465, 0.6859], ["O", 0.9484, 0.1806, 0.6831], ["O", 0.8314, 0.1787, 0.9653], ["Ga", 0.7511, 0.7551, 0.6609], ["O", 0.993, 0.4839, 0.6333], ["O", 0.0786, 0.7509, 0.7237], ["O", 0.3226, 0.6746, 0.6322], ["O", 0.6759, 0.9238, 0.6933], ["O", 0.2878, 0.3347, 0.6953], ["Ga", 0.5129, 0.8662, 0.7148], ["O", 0.5026, 0.0061, 0.635], ["O", 0.3783, 0.8527, 0.9152], ["O", 0.2984, 0.9362, 0.8518], ["O", 0.4793, 0.7169, 0.7416], ["Ga", 0.8797, 0.1215, 0.8593], ["La", 0.738, 0.4832, 0.9273], ["Ga", 0.7124, 0.802, 0.8924], ["O", 0.9262, 0.1493, 0.8202], ["Ga", 0.0091, 0.3378, 0.655], ["O", 0.2063, 0.5836, 0.8772], ["La", 0.5938, 0.6579, 0.8183], ["Ga", 0.3349, 0.3449, 0.9479], ["O", 0.7808, 0.5009, 0.6978], ["Ga", 0.518, 0.8576, 0.9437], ["Ga", 0.4594, 0.8177, 0.7737]]}, "structure_after_r2scan": {"lattice_angstrom": [[9.228, 5.328, 0.0], [-9.228, 5.328, 0.0], [0.0, 0.0, 45.808]], "sites_fractional": [["Si", 0.9986, 0.4968, 0.598], ["Si", 0.1693, 0.8344, 0.6007], ["Si", 0.997, 0.9986, 0.5981], ["Si", 0.167, 0.3328, 0.5986], ["Si", 0.3325, 0.6684, 0.5981], ["Si", 0.3341, 0.1679, 0.5988], ["Si", 0.498, 0.4973, 0.5991], ["Si", 0.6671, 0.831, 0.5999], ["Si", 0.5013, 0.0008, 0.5996], ["Si", 0.6685, 0.3349, 0.5985], ["Si", 0.832, 0.6659, 0.6001], ["Si", 0.8316, 0.1656, 0.5991], ["C", 0.1631, 0.6658, 0.5846], ["C", 0.3326, 0.9983, 0.5852], ["C", 0.1651, 0.1652, 0.5845], ["C", 0.3312, 0.4988, 0.5844], ["C", 0.5007, 0.8331, 0.5848], ["C", 0.4989, 0.3315, 0.584], ["C", 0.665, 0.6638, 0.585], ["C", 0.8291, 0.998, 0.5845], ["C", 0.6656, 0.1648, 0.5847], ["C", 0.8335, 0.5007, 0.5845], ["C", 0.9998, 0.8307, 0.5855], ["C", 0.9981, 0.3298, 0.5844], ["Si", 0.1663, 0.6674, 0.5437], ["Si", 0.3335, 0.9999, 0.544], ["Si", 0.1671, 0.1671, 0.5436], ["Si", 0.3335, 0.5002, 0.5436], ["Si", 0.5012, 0.8342, 0.5438], ["Si", 0.5004, 0.3336, 0.5435], ["Si", 0.6669, 0.6667, 0.5439], ["Si", 0.8327, 0.0002, 0.5437], ["Si", 0.6668, 0.1665, 0.5437], ["Si", 0.8339, 0.5012, 0.5436], ["Si", 0.0008, 0.8329, 0.5441], ["Si", 0.0, 0.3328, 0.5435], ["C", 0.1667, 0.5, 0.5297], ["C", 0.3333, 0.8333, 0.5297], ["C", 0.1667, 1.0, 0.5297], ["C", 0.3333, 0.3333, 0.5297], ["C", 0.5, 0.6667, 0.5297], ["C", 0.5, 0.1667, 0.5297], ["C", 0.6667, 0.5, 0.5297], ["C", 0.8333, 0.8333, 0.5297], ["C", 0.6667, 1.0, 0.5297], ["C", 0.8333, 0.3333, 0.5297], ["C", 0.0, 0.6667, 0.5297], ["C", 0.0, 0.1667, 0.5297], ["Si", 0.1667, 0.5, 0.4883], ["Si", 0.3333, 0.8333, 0.4883], ["Si", 0.1667, 1.0, 0.4883], ["Si", 0.3333, 0.3333, 0.4883], ["Si", 0.5, 0.6667, 0.4883], ["Si", 0.5, 0.1667, 0.4883], ["Si", 0.6667, 0.5, 0.4883], ["Si", 0.8333, 0.8333, 0.4883], ["Si", 0.6667, 1.0, 0.4883], ["Si", 0.8333, 0.3333, 0.4883], ["Si", 0.0, 0.6667, 0.4883], ["Si", 0.0, 0.1667, 0.4883], ["C", 0.1667, 0.6667, 0.4745], ["C", 0.3333, 0.0, 0.4745], ["C", 0.1667, 0.1667, 0.4745], ["C", 0.3333, 0.5, 0.4745], ["C", 0.5, 0.8333, 0.4745], ["C", 0.5, 0.3333, 0.4745], ["C", 0.6667, 0.6667, 0.4745], ["C", 0.8333, 0.0, 0.4745], ["C", 0.6667, 0.1667, 0.4745], ["C", 0.8333, 0.5, 0.4745], ["C", 0.0, 0.8333, 0.4745], ["C", 0.0, 0.3333, 0.4745], ["Si", 0.1667, 0.6667, 0.4333], ["Si", 0.3333, 0.0, 0.4333], ["Si", 0.1667, 0.1667, 0.4333], ["Si", 0.3333, 0.5, 0.4333], ["Si", 0.5, 0.8333, 0.4333], ["Si", 0.5, 0.3333, 0.4333], ["Si", 0.6667, 0.6667, 0.4333], ["Si", 0.8333, 0.0, 0.4333], ["Si", 0.6667, 0.1667, 0.4333], ["Si", 0.8333, 0.5, 0.4333], ["Si", 0.0, 0.8333, 0.4333], ["Si", 0.0, 0.3333, 0.4333], ["C", 1.0, 0.5, 0.4197], ["C", 0.1667, 0.8333, 0.4197], ["C", 0.0, 0.0, 0.4197], ["C", 0.1667, 0.3333, 0.4197], ["C", 0.3333, 0.6667, 0.4197], ["C", 0.3333, 0.1667, 0.4197], ["C", 0.5, 0.5, 0.4197], ["C", 0.6667, 0.8333, 0.4197], ["C", 0.5, 1.0, 0.4197], ["C", 0.6667, 0.3333, 0.4197], ["C", 0.8333, 0.6667, 0.4197], ["C", 0.8333, 0.1667, 0.4197], ["Si", 1.0, 0.5, 0.3784], ["Si", 0.1667, 0.8333, 0.3784], ["Si", 0.0, 0.0, 0.3784], ["Si", 0.1667, 0.3333, 0.3784], ["Si", 0.3333, 0.6667, 0.3784], ["Si", 0.3333, 0.1667, 0.3784], ["Si", 0.5, 0.5, 0.3784], ["Si", 0.6667, 0.8333, 0.3784], ["Si", 0.5, 1.0, 0.3784], ["Si", 0.6667, 0.3333, 0.3784], ["Si", 0.8333, 0.6667, 0.3784], ["Si", 0.8333, 0.1667, 0.3784], ["C", 0.1667, 0.6667, 0.3646], ["C", 0.3333, 0.0, 0.3646], ["C", 0.1667, 0.1667, 0.3646], ["C", 0.3333, 0.5, 0.3646], ["C", 0.5, 0.8333, 0.3646], ["C", 0.5, 0.3333, 0.3646], ["C", 0.6667, 0.6667, 0.3646], ["C", 0.8333, 0.0, 0.3646], ["C", 0.6667, 0.1667, 0.3646], ["C", 0.8333, 0.5, 0.3646], ["C", 0.0, 0.8333, 0.3646], ["C", 0.0, 0.3333, 0.3646], ["H", 0.1667, 0.6667, 0.3413], ["H", 0.3333, 0.0, 0.3413], ["H", 0.1667, 0.1667, 0.3413], ["H", 0.3333, 0.5, 0.3413], ["H", 0.5, 0.8333, 0.3413], ["H", 0.5, 0.3333, 0.3413], ["H", 0.6667, 0.6667, 0.3413], ["H", 0.8333, 0.0, 0.3413], ["H", 0.6667, 0.1667, 0.3413], ["H", 0.8333, 0.5, 0.3413], ["H", 0.0, 0.8333, 0.3413], ["H", 0.0, 0.3333, 0.3413], ["Si", 0.9968, 0.4996, 0.9981], ["Si", 0.1664, 0.8325, 0.9991], ["Si", 0.0003, 0.9995, 0.0003], ["Si", 0.1666, 0.3352, 0.999], ["Si", 0.3398, 0.6704, 0.9994], ["Si", 0.3333, 0.1682, 0.0013], ["Si", 0.5037, 0.5025, 0.9996], ["Si", 0.6695, 0.8376, 0.9998], ["Si", 0.5024, 0.0021, 0.0001], ["Si", 0.6641, 0.3327, 0.9997], ["Si", 0.8372, 0.6684, 0.9999], ["Si", 0.8334, 0.1702, 0.0], ["C", 0.1678, 0.6659, 0.0124], ["C", 0.3331, 0.9998, 0.0131], ["C", 0.1652, 0.1676, 0.0137], ["C", 0.3345, 0.501, 0.0131], ["C", 0.502, 0.8354, 0.0142], ["C", 0.4992, 0.3344, 0.0145], ["C", 0.6693, 0.669, 0.013], ["C", 0.8354, 0.0024, 0.0138], ["C", 0.6662, 0.1675, 0.0141], ["C", 0.8321, 0.4996, 0.0135], ["C", 0.0018, 0.8342, 0.014], ["C", 0.0013, 0.3359, 0.0131], ["Si", 0.167, 0.6665, 0.0541], ["Si", 0.3334, 0.9999, 0.0546], ["Si", 0.1663, 0.1672, 0.0548], ["Si", 0.3336, 0.5003, 0.0544], ["Si", 0.5006, 0.834, 0.0549], ["Si", 0.5004, 0.334, 0.055], ["Si", 0.6673, 0.6671, 0.0545], ["Si", 0.8339, 0.0007, 0.0547], ["Si", 0.6668, 0.1671, 0.0548], ["Si", 0.8334, 0.5, 0.0545], ["Si", 0.0006, 0.8336, 0.0549], ["Si", 0.0008, 0.3344, 0.0544], ["C", 0.1667, 0.5, 0.0686], ["C", 0.3333, 0.8333, 0.0686], ["C", 0.1667, 1.0, 0.0686], ["C", 0.3333, 0.3333, 0.0686], ["C", 0.5, 0.6667, 0.0686], ["C", 0.5, 0.1667, 0.0686], ["C", 0.6667, 0.5, 0.0686], ["C", 0.8333, 0.8333, 0.0686], ["C", 0.6667, 1.0, 0.0686], ["C", 0.8333, 0.3333, 0.0686], ["C", 0.0, 0.6667, 0.0686], ["C", 0.0, 0.1667, 0.0686], ["Si", 0.1667, 0.5, 0.1099], ["Si", 0.3333, 0.8333, 0.1099], ["Si", 0.1667, 1.0, 0.1099], ["Si", 0.3333, 0.3333, 0.1099], ["Si", 0.5, 0.6667, 0.1099], ["Si", 0.5, 0.1667, 0.1099], ["Si", 0.6667, 0.5, 0.1099], ["Si", 0.8333, 0.8333, 0.1099], ["Si", 0.6667, 1.0, 0.1099], ["Si", 0.8333, 0.3333, 0.1099], ["Si", 0.0, 0.6667, 0.1099], ["Si", 0.0, 0.1667, 0.1099], ["C", 0.1667, 0.6667, 0.1237], ["C", 0.3333, 0.0, 0.1237], ["C", 0.1667, 0.1667, 0.1237], ["C", 0.3333, 0.5, 0.1237], ["C", 0.5, 0.8333, 0.1237], ["C", 0.5, 0.3333, 0.1237], ["C", 0.6667, 0.6667, 0.1237], ["C", 0.8333, 0.0, 0.1237], ["C", 0.6667, 0.1667, 0.1237], ["C", 0.8333, 0.5, 0.1237], ["C", 0.0, 0.8333, 0.1237], ["C", 0.0, 0.3333, 0.1237], ["Si", 0.1667, 0.6667, 0.1649], ["Si", 0.3333, 0.0, 0.1649], ["Si", 0.1667, 0.1667, 0.1649], ["Si", 0.3333, 0.5, 0.1649], ["Si", 0.5, 0.8333, 0.1649], ["Si", 0.5, 0.3333, 0.1649], ["Si", 0.6667, 0.6667, 0.1649], ["Si", 0.8333, 0.0, 0.1649], ["Si", 0.6667, 0.1667, 0.1649], ["Si", 0.8333, 0.5, 0.1649], ["Si", 0.0, 0.8333, 0.1649], ["Si", 0.0, 0.3333, 0.1649], ["C", 1.0, 0.5, 0.1785], ["C", 0.1667, 0.8333, 0.1785], ["C", 0.0, 0.0, 0.1785], ["C", 0.1667, 0.3333, 0.1785], ["C", 0.3333, 0.6667, 0.1785], ["C", 0.3333, 0.1667, 0.1785], ["C", 0.5, 0.5, 0.1785], ["C", 0.6667, 0.8333, 0.1785], ["C", 0.5, 1.0, 0.1785], ["C", 0.6667, 0.3333, 0.1785], ["C", 0.8333, 0.6667, 0.1785], ["C", 0.8333, 0.1667, 0.1785], ["Si", 1.0, 0.5, 0.2199], ["Si", 0.1667, 0.8333, 0.2199], ["Si", 0.0, 0.0, 0.2199], ["Si", 0.1667, 0.3333, 0.2199], ["Si", 0.3333, 0.6667, 0.2199], ["Si", 0.3333, 0.1667, 0.2199], ["Si", 0.5, 0.5, 0.2199], ["Si", 0.6667, 0.8333, 0.2199], ["Si", 0.5, 1.0, 0.2199], ["Si", 0.6667, 0.3333, 0.2199], ["Si", 0.8333, 0.6667, 0.2199], ["Si", 0.8333, 0.1667, 0.2199], ["C", 0.1667, 0.6667, 0.2336], ["C", 0.3333, 0.0, 0.2336], ["C", 0.1667, 0.1667, 0.2336], ["C", 0.3333, 0.5, 0.2336], ["C", 0.5, 0.8333, 0.2336], ["C", 0.5, 0.3333, 0.2336], ["C", 0.6667, 0.6667, 0.2336], ["C", 0.8333, 0.0, 0.2336], ["C", 0.6667, 0.1667, 0.2336], ["C", 0.8333, 0.5, 0.2336], ["C", 0.0, 0.8333, 0.2336], ["C", 0.0, 0.3333, 0.2336], ["H", 0.1667, 0.6667, 0.257], ["H", 0.3333, 0.0, 0.257], ["H", 0.1667, 0.1667, 0.257], ["H", 0.3333, 0.5, 0.257], ["H", 0.5, 0.8333, 0.257], ["H", 0.5, 0.3333, 0.257], ["H", 0.6667, 0.6667, 0.257], ["H", 0.8333, 0.0, 0.257], ["H", 0.6667, 0.1667, 0.257], ["H", 0.8333, 0.5, 0.257], ["H", 0.0, 0.8333, 0.257], ["H", 0.0, 0.3333, 0.257], ["O", 0.838, 0.1755, 0.6352], ["O", 0.8748, 0.9527, 0.87], ["O", 0.9142, 0.8011, 0.8149], ["O", 0.5377, 0.2927, 0.7257], ["O", 0.3733, 0.3131, 0.9112], ["O", 0.687, 0.061, 0.8497], ["La", 0.3673, 0.5651, 0.6691], ["Ga", 0.8533, 0.3368, 0.7603], ["O", 0.3765, 0.7962, 0.6882], ["O", 0.8423, 0.7526, 0.9113], ["O", 0.5007, 0.9597, 0.7465], ["O", 0.8531, 0.6757, 0.9642], ["Ga", 0.9794, 0.8426, 0.7224], ["O", 0.6675, 0.1795, 0.6876], ["O", 0.1735, 0.3338, 0.9626], ["O", 0.7262, 0.505, 0.8221], ["O", 0.5226, 0.4887, 0.7771], ["Ga", 0.0309, 0.512, 0.865], ["O", 0.9124, 0.5514, 0.7734], ["La", 0.8973, 0.0868, 0.9303], ["La", 0.1664, 0.634, 0.9293], ["O", 0.7256, 0.2461, 0.7945], ["O", 0.4853, 0.4855, 0.6339], ["Ga", 0.9991, 0.8386, 0.9422], ["La", 0.6316, 0.5674, 0.7324], ["Ga", 0.7433, 0.0915, 0.8081], ["O", 0.359, 0.684, 0.9635], ["La", 0.9449, 0.9789, 0.7798], ["O", 0.6699, 0.8255, 0.6353], ["O", 0.9878, 0.5, 0.9627], ["Ga", 0.3565, 0.1083, 0.8373], ["O", 0.9973, 0.9894, 0.9641], ["O", 0.2428, 0.7491, 0.7772], ["O", 0.6779, 0.9117, 0.7917], ["O", 0.1441, 0.4543, 0.8203], ["O", 0.3315, 0.1702, 0.6339], ["O", 0.4181, 0.1924, 0.7979], ["O", 0.574, 0.6831, 0.8679], ["O", 0.8368, 0.7788, 0.7499], ["La", 0.9936, 0.6275, 0.6728], ["La", 0.3583, 0.0644, 0.7354], ["Ga", 0.2171, 0.6454, 0.8112], ["O", 0.9294, 0.8295, 0.6839], ["O", 0.6512, 0.3285, 0.9647], ["La", 0.271, 0.3648, 0.8711], ["O", 0.6527, 0.9095, 0.9101], ["Ga", 0.9098, 0.6278, 0.8088], ["O", 0.6742, 0.3392, 0.633], ["O", 0.0633, 0.6489, 0.8337], ["O", 0.6387, 0.2326, 0.9054], ["O", 0.5023, 0.497, 0.9639], ["Ga", 0.6901, 0.2264, 0.8685], ["Ga", 0.6162, 0.318, 0.8108], ["O", 0.829, 0.6654, 0.6358], ["La", 0.45, 0.8264, 0.8678], ["Ga", 0.365, 0.3398, 0.7945], ["O", 0.9693, 0.5791, 0.8966], ["Ga", 0.7243, 0.3128, 0.7173], ["O", 0.9105, 0.1916, 0.7675], ["O", 0.605, 0.615, 0.6846], ["O", 0.1863, 0.2549, 0.778], ["O", 0.5004, 0.9971, 0.9643], ["O", 0.5491, 0.2364, 0.8474], ["Ga", 0.3562, 0.9133, 0.661], ["O", 0.1787, 0.8367, 0.6371], ["Ga", 0.7572, 0.0844, 0.6729], ["O", 0.9825, 0.9911, 0.6327], ["La", 0.53, 0.3254, 0.6685], ["O", 0.1563, 0.8276, 0.9631], ["La", 0.1389, 0.0881, 0.6685], ["O", 0.3295, 0.1749, 0.9656], ["O", 0.6704, 0.8503, 0.9645], ["O", 0.0253, 0.2347, 0.8897], ["La", 0.0534, 0.8728, 0.8663], ["O", 0.1378, 0.9354, 0.9129], ["Ga", 0.0896, 0.6365, 0.7527], ["O", 0.4086, 0.4254, 0.8304], ["O", 0.2025, 0.1228, 0.8497], ["O", 0.1024, 0.0338, 0.7333], ["O", 0.879, 0.3313, 0.8564], ["O", 0.1017, 0.4691, 0.686], ["La", 0.1109, 0.2999, 0.7234], ["O", 0.0768, 0.4564, 0.7558], ["Ga", 0.0621, 0.3119, 0.794], ["La", 0.3954, 0.0802, 0.9257], ["O", 0.1627, 0.3318, 0.6346], ["O", 0.4193, 0.7366, 0.8136], ["O", 0.3289, 0.0386, 0.6857], ["O", 0.958, 0.1774, 0.6832], ["O", 0.8341, 0.1764, 0.965], ["Ga", 0.753, 0.7578, 0.6621], ["O", 0.9943, 0.4811, 0.6334], ["O", 0.0882, 0.7481, 0.7228], ["O", 0.3241, 0.6756, 0.6326], ["O", 0.6904, 0.9147, 0.6926], ["O", 0.2967, 0.3295, 0.694], ["Ga", 0.5282, 0.8584, 0.7149], ["O", 0.5045, 0.0035, 0.635], ["O", 0.3829, 0.8482, 0.9152], ["O", 0.3137, 0.9333, 0.8525], ["O", 0.494, 0.7101, 0.7421], ["Ga", 0.9005, 0.1352, 0.8598], ["La", 0.7539, 0.4802, 0.9278], ["Ga", 0.7254, 0.803, 0.8915], ["O", 0.9384, 0.1471, 0.82], ["Ga", 0.0134, 0.3351, 0.6553], ["O", 0.2215, 0.576, 0.878], ["La", 0.6116, 0.6541, 0.8185], ["Ga", 0.3412, 0.3426, 0.9483], ["O", 0.7833, 0.4902, 0.6983], ["Ga", 0.5217, 0.8538, 0.9436], ["Ga", 0.4772, 0.8153, 0.7738]]}, "definitions": "The barrier for holes is the channel's valence edge less the insulator's, and that for electrons is the insulator's conduction edge less the channel's. By our own rule, the glass's valence edge passes over one filled level for every 20 anions, which in oxides usually puts it 0.2 to 0.7 eV under the highest, and with nitrogen can put it further. Its conduction edge passes over up to as many empty levels that are spread over fewer than ten atoms.", "run_times": ["r²SCAN and HSE06 on the channel's crystal (8 atoms): 8 s on 16 vCPUs (Intel Xeon).", "melt, quench and vibrations of the glass with PET-MAD, 6 runs (105 atoms): 949 to 1,960 s each on 4 vCPUs (AMD EPYC, Intel Xeon).", "r²SCAN relaxation of the glass in the DFT code, 6 runs (105 atoms): 133 to 322 s each on 16 vCPUs (AMD EPYC).", "levels of the glass in the DFT code, once with HSE06 and twice with dielectric-dependent PBE0, 6 runs (105 atoms): 443 to 688 s each on 16 vCPUs (AMD EPYC, Intel Xeon).", "melt and quench of the insulator on the channel with PET-MAD, 10 runs (280 atoms): 864 to 2,661 s each on 16 vCPUs (AMD EPYC, Intel Xeon).", "r²SCAN relaxation of the stack in the DFT code, 10 runs (376 atoms): 173 to 838 s each on 16 vCPUs (Intel Xeon)."]}